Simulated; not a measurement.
{"material": "YTe3", "space_group": "Cmcm (63)", "method": "Plane-wave PAW DFT in our DFT code, on a perfect, fully ordered crystal, which may really be disordered, or stable only at another pressure or temperature. The main method, r²SCAN, relaxed it at 0 K within its space group, and searched its primitive cell for a lower electronic or magnetic state. Its Fermi surface is in r²SCAN, PBEsol, LAK (the meta-GGA of Lebeda, Aschebrock and Kümmel), HSE06 and r²SCAN with spin–orbit coupling, all from that structure and any moments, with no further search. Spin–orbit coupling is left out unless it's named. The interpolated bands were cut into sheets at a row of energies, for a thermal mean at 295 K, and Chambers's formula was summed over the electrons' semiclassical orbits on them, without magnetic breakdown. Except in any section on phonons, the scattering isn't calculated. Every state is assumed to have either the same mean free path λ or the same relaxation time, whose size then cancels from the weak-field Hall coefficient. The Hall tensors for assumed scattering in r²SCAN, PBEsol, LAK, HSE06 and r²SCAN with spin–orbit coupling, at 295 and 0 K, and any bands' parts of them, come instead from further runs, in which our own code summed the weak-field limit of Chambers's formula over the sheets' triangles, with no orbits. Those sheets were cut at the usual accuracy.", "definitions": "The Hall tensor R is that of E = (R B) × J, and is negative for electrons. Its mean is a third of its trace. The Hall density is 1/|eR|, from that mean, and counts the carriers only for a single round pocket. ρλ is the resistivity times an equal path, and its mean is that of the mean conductivity. The Hall mobility is the size of the mean R over the mean resistivity, so in an anisotropic metal it mixes directions. It's left out where the anisotropy is extreme, or puts it above the mobility for every choice of axes. The ballistic conductance is per area of the named plane. x lies along a, y in the plane of a and b, and z at right angles to both.", "tests": "Our tests, as shares of a Hall tensor's largest component (or of 0.5e-10 m³/C, if that is more), for assumed scattering: in the main method, finer meshes and sheets moved about 4,000 metals' tensors at 0 K by a median 0.3%, about one in 100 by over 10%, and the worst by 56%. Our own sum over the triangles stands in for the orbits where the usual sheets failed, where ρλ differs over tenfold between directions, or where the tensors at 0 and 295 K lie very far apart. In PBEsol, VASP with BoltzTraP2 repeated 131 cells of up to 8 atoms within a median 2.5% for equal paths and 5% for equal times, though a tenth were over about 20% off, and the worst 73%. The finer settings moved the mean transverse magnetoresistance at 100 T nm by a median 0.3% of itself and up to 20%, where it's over 0.001%. HSE06's k-mesh is twice as coarse as the others', and neither it nor the phonons' meshes were tested.", "lab_check": "Our Hall coefficients missed their lab check, which was fixed beforehand for equal paths. In 15 nonmagnetic compounds at room temperature, two of them silicides and none an aluminide, the main method's differed from the measured ones by a median 59%, with one sign wrong, and 5 of 14 elements' signs were wrong too. For equal times the compounds' differed by 57%, with no sign wrong. With the phonons' own scattering they differed by 39%, with no sign wrong, in the 14 that gave a value. Most of the measurements are of films or were read off figures, and three doubtful ones were left out. Other studies of three of our worst misses, which we looked for only afterwards, differ from those used by up to tenfold and lie nearer to ours, so these figures may overstate our errors up to twofold.", "series": ["The Te–Y system: Hall coefficients", "Crystals in Cmcm with 2+2+2 Te and 2 X in the primitive cell: Hall coefficients"], "doubts": ["Dispersion may matter to its structure, and was left out, so any weakly bound layers or chains may lie too far apart.", "Some of these results are doubtful; see the notes after them."], "with_the_phonons'_scattering": "Its phonons weren't calculated, so its stability is unchecked too.", "Hall_coefficient_at_295_K_for_assumed_scattering_1e-10_m3_C": {"r²SCAN": {"equal_mean_free_paths": {"field along a": -1.68, "field along b": 0.02, "field along c": -7.91, "mean": -3.19}, "equal_relaxation_times": {"field along a": -3.46, "field along b": 0.596, "field along c": -6.8, "mean": -3.22}}, "PBEsol": {"equal_mean_free_paths": {"field along a": 0.73, "field along b": 0.055, "field along c": -9.77, "mean": -3.0}, "equal_relaxation_times": {"field along a": -0.605, "field along b": 0.413, "field along c": -7.64, "mean": -2.61}}, "LAK": {"equal_mean_free_paths": {"field along a": -2.79, "field along b": 0.021, "field along c": -7.63, "mean": -3.46}, "equal_relaxation_times": {"field along a": -6.99, "field along b": 0.654, "field along c": -9.29, "mean": -5.21}}, "HSE06": {"equal_mean_free_paths": {"field along a": -2.93, "field along b": 0.019, "field along c": -6.97, "mean": -3.3}, "equal_relaxation_times": {"field along a": -6.79, "field along b": 0.575, "field along c": -8.53, "mean": -4.92}}, "r²SCAN with spin–orbit coupling": {"equal_mean_free_paths": {"field along a": -3.94, "field along b": 0.027, "field along c": -12.7, "mean": -5.54}, "equal_relaxation_times": {"field along a": -9.02, "field along b": 0.52, "field along c": -14.4, "mean": -7.65}}}, "its_mean_for_equal_paths": {"sign": "All 5 methods with a value have it negative, though they share that assumption.", "range_across_methods_1e-10_m3_C": 2.54, "as_percent_of_their_mean_size": 69.0}, "from_that_mean": {"r²SCAN": {"sign": "as of electrons", "Hall_density_1e22_per_cm3": 1.96, "Hall_density_per_atom": 0.606}, "PBEsol": {"sign": "as of electrons", "Hall_density_1e22_per_cm3": 2.08, "Hall_density_per_atom": 0.644}, "LAK": {"sign": "as of electrons", "Hall_density_1e22_per_cm3": 1.8, "Hall_density_per_atom": 0.557}, "HSE06": {"sign": "as of electrons", "Hall_density_1e22_per_cm3": 1.89, "Hall_density_per_atom": 0.586}, "r²SCAN with spin–orbit coupling": {"sign": "as of electrons", "Hall_density_1e22_per_cm3": 1.13, "Hall_density_per_atom": 0.348}}, "by_band_in_r²SCAN_for_equal_paths": {"about": "The bands near the Fermi level, upwards in energy, but for those with next to no part. Two that a screw axis sticks together on a face of the zone count as one.", "bands": [{"percent_of_the_conductivity": 75.4, "part_of_the_mean_Hall_coefficient_1e-10_m3_C": 1.51}, {"percent_of_the_conductivity": 24.6, "part_of_the_mean_Hall_coefficient_1e-10_m3_C": -4.7}]}, "magnetoresistance": {"about": "The rise of the resistivity in a field, in % and to no finer than 0.001, for equal paths. It depends only on the field times the path. A mean is over fields and currents along x, y and z. These values have no lab check.", "transverse_mean": {"r²SCAN": {"100 T nm": 1.7, "1000 T nm": 84.0}, "PBEsol": {"100 T nm": 1.4, "1000 T nm": 80.0}, "LAK": {"100 T nm": 2.0, "1000 T nm": 88.0}, "HSE06": {"100 T nm": 2.1, "1000 T nm": 89.0}, "r²SCAN with spin–orbit coupling": {"100 T nm": 1.2, "1000 T nm": 73.0}}, "longitudinal_mean": {"r²SCAN": {"100 T nm": 0.63, "1000 T nm": 15.0}, "PBEsol": {"100 T nm": 0.81, "1000 T nm": 16.0}, "LAK": {"100 T nm": 0.56, "1000 T nm": 16.0}, "HSE06": {"100 T nm": 0.54, "1000 T nm": 14.0}, "r²SCAN with spin–orbit coupling": {"100 T nm": 0.52, "1000 T nm": 11.0}}, "in_r²SCAN_at_100_T_nm": {"field along x": {"current along x": 0.004, "current along y": 4.3, "current along z": 0.004}, "field along y": {"current along x": 0.97, "current along y": 1.9, "current along z": 0.97}, "field along z": {"current along x": 0.006, "current along y": 3.9, "current along z": 0.004}}}, "Fermi_surface": {"r²SCAN": {"rho_lambda_1e-16_ohm_m2": {"along a": 14.1, "along b": 3440.0, "along c": 14.1, "mean": 21.2}, "mean_speed_1e5_m_s": 15.3, "ballistic_conductance_1e15_S_m2": {"(001)": 0.487, "(100)": 0.487, "(010)": 0.0224, "(110)": 0.48, "(101)": 0.407, "(011)": 0.481, "(111)": 0.404}}, "PBEsol": {"rho_lambda_1e-16_ohm_m2": {"along a": 13.9, "along b": 3350.0, "along c": 13.9, "mean": 20.9}, "mean_speed_1e5_m_s": 14.1, "ballistic_conductance_1e15_S_m2": {"(001)": 0.493, "(100)": 0.493, "(010)": 0.0218, "(110)": 0.486, "(101)": 0.415, "(011)": 0.487, "(111)": 0.412}}, "LAK": {"rho_lambda_1e-16_ohm_m2": {"along a": 14.3, "along b": 3480.0, "along c": 14.2, "mean": 21.3}, "mean_speed_1e5_m_s": 15.7, "ballistic_conductance_1e15_S_m2": {"(001)": 0.483, "(100)": 0.483, "(010)": 0.022, "(110)": 0.476, "(101)": 0.403, "(011)": 0.477, "(111)": 0.4}}, "HSE06": {"rho_lambda_1e-16_ohm_m2": {"along a": 14.0, "along b": 3620.0, "along c": 14.0, "mean": 20.9}, "mean_speed_1e5_m_s": 17.1, "ballistic_conductance_1e15_S_m2": {"(001)": 0.492, "(100)": 0.492, "(010)": 0.022, "(110)": 0.485, "(101)": 0.411, "(011)": 0.486, "(111)": 0.408}}, "r²SCAN with spin–orbit coupling": {"rho_lambda_1e-16_ohm_m2": {"along a": 14.4, "along b": 5430.0, "along c": 14.4, "mean": 21.5}, "mean_speed_1e5_m_s": 14.6, "ballistic_conductance_1e15_S_m2": {"(001)": 0.478, "(100)": 0.479, "(010)": 0.0156, "(110)": 0.472, "(101)": 0.4, "(011)": 0.472, "(111)": 0.398}}}, "at_0_K": {"Hall_coefficient_1e-10_m3_C": {"r²SCAN": {"equal_mean_free_paths": {"field along a": -1.67, "field along b": 0.019, "field along c": -7.86, "mean": -3.17}, "equal_relaxation_times": {"field along a": -3.41, "field along b": 0.599, "field along c": -6.62, "mean": -3.14}}}, "largest_change_of_a_component_with_finer_meshes_and_sheets_in_r²SCAN": {"equal_mean_free_paths": {"1e-10_m3_C": 0.15, "percent_of_the_largest_component": 1.9}, "equal_relaxation_times": {"1e-10_m3_C": 0.17, "percent_of_the_largest_component": 2.6}}}, "copper_calculated_likewise": {"Hall_coefficient_at_295_K_1e-10_m3_C": {"with_the_phonons'_scattering": {"r²SCAN": -0.399, "PBEsol": -0.389, "RPBE": -0.477}, "equal_mean_free_paths": {"r²SCAN": -0.357, "PBEsol": -0.358, "LAK": -0.35, "HSE06": -0.375}, "equal_relaxation_times": {"r²SCAN": -0.452, "PBEsol": -0.453, "LAK": -0.444, "HSE06": -0.472}}, "transverse_magnetoresistance_at_100_T_nm_percent": {"r²SCAN": 0.027, "PBEsol": 0.027, "LAK": 0.027, "HSE06": 0.028}}, "structure_in_r²SCAN": {"conventional_cell": {"lengths_A": [4.3318, 26.3661, 4.3329], "angles_deg": [90.0, 90.0, 90.0]}, "primitive_vectors_A": [[2.1659, -13.183, 0.0], [2.1659, 13.183, 0.0], [0.0, 0.0, 4.3329]], "fractional_sites": [["Y", 0.8282, 0.1718, 0.25], ["Y", 0.1718, 0.8282, 0.75], ["Te", 0.7067, 0.2933, 0.25], ["Te", 0.2933, 0.7067, 0.75], ["Te", 0.4243, 0.5757, 0.25], ["Te", 0.5757, 0.4243, 0.75], ["Te", 0.0757, 0.9243, 0.25], ["Te", 0.9243, 0.0757, 0.75]]}, "notes_on_the_results": {"doubts": ["In HSE06 the program warned of a possible lower state, with a gap or unpaired spins, though true metals can get that warning too. None was searched for.", "In r²SCAN its ρλ differs 240-fold between directions, so a polycrystal's Hall coefficient can lie far from this mean.", "In r²SCAN, PBEsol, LAK, HSE06 and r²SCAN with spin–orbit coupling it conducts so poorly in some direction that the Hall components with the current or the Hall voltage along it, and so their mean, may be numerically unsure."]}, "run_times": ["r²SCAN relaxation of the crystal, with a search for lower electronic states, in our DFT code (8 atoms): 264 s on 32 vCPUs (AMD EPYC).", "r²SCAN Fermi sheets at 295 K, with their orbits in a magnetic field, in our DFT code (8 atoms): 135 s on 16 vCPUs (AMD EPYC).", "r²SCAN Fermi sheets at 0 K, with their orbits in a magnetic field, in our DFT code, 2 runs (8 atoms): 50 to 133 s each on 16 vCPUs (AMD EPYC, Intel Xeon).", "PBEsol Fermi sheets at 295 K, with their orbits in a magnetic field, in our DFT code (8 atoms): 122 s on 16 vCPUs (Intel Xeon).", "LAK Fermi sheets at 295 K, with their orbits in a magnetic field, in our DFT code (8 atoms): 135 s on 16 vCPUs (Intel Xeon).", "HSE06 Fermi sheets at 295 K, with their orbits in a magnetic field, in our DFT code (8 atoms): 330 s on 16 vCPUs (Intel Xeon).", "r²SCAN with spin–orbit coupling Fermi sheets at 295 K, with their orbits in a magnetic field, in our DFT code (8 atoms): 408 s on 16 vCPUs (Intel Xeon).", "r²SCAN Fermi sheets at 295 K, for the sum over their triangles, in our DFT code (8 atoms): 385 s on 16 vCPUs (Intel Xeon).", "PBEsol Fermi sheets at 295 K, for the sum over their triangles, in our DFT code (8 atoms): 301 s on 16 vCPUs (Intel Xeon).", "LAK Fermi sheets at 295 K, for the sum over their triangles, in our DFT code (8 atoms): 523 s on 16 vCPUs (Intel Xeon).", "HSE06 Fermi sheets at 295 K, for the sum over their triangles, in our DFT code (8 atoms): 314 s on 16 vCPUs (AMD EPYC).", "r²SCAN with spin–orbit coupling Fermi sheets at 295 K, for the sum over their triangles, in our DFT code (8 atoms): 418 s on 16 vCPUs (AMD EPYC).", "r²SCAN Fermi sheets at 0 K, for the sum over their triangles, in our DFT code (8 atoms): 245 s on 16 vCPUs (Intel Xeon)."]}